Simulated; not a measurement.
{"material": "amorphous Al₃₉Sn₃₂Zn₂₉ oxide", "nominal_atomic_percent": {"Al": 15.51, "O": 60.24, "Sn": 12.72, "Zn": 11.53}, "how_its_cells_were_made": "The learned potential PET-MAD-S 1.6 cooled 6 melts of about 103 atoms (starting temperature 3400 to 4100 K) at 74 to 89 K/ps, with its pressure corrected to DFT's, to 45% of their starting temperature, and then to 300 K in a few ps. VASP, in r²SCAN+rVV10 without spin, then relaxed each glass's atoms and volume at 0 K. Springs kept the hot anions from pairing. So fast a quench leaves more disorder than a real glass has, and the composition may really crystallise or unmix.", "cell": "Number 6 of 6. One cell's values scatter about the glass's.", "atoms_in_the_cell": {"Al": 16, "O": 62, "Sn": 13, "Zn": 12}, "structure": {"method": "A learned potential's quench, last relaxed in r²SCAN+rVV10 by our DFT code.", "cubic_cell_side_angstrom": 10.786, "positions_angstrom": {"Al": [[8.44, 8.67, 2.93], [6.99, 7.98, 5.34], [6.6, 7.53, 0.51], [3.81, 3.47, 2.57], [10.04, 4.41, 4.6], [5.92, 2.9, 4.59], [10.44, 6.63, 2.54], [4.06, 4.41, 6.78], [7.78, 3.14, 2.44], [4.82, 9.92, 7.11], [8.36, 2.27, 6.09], [5.89, 5.68, 3.3], [2.17, 8.28, 3.65], [1.29, 5.75, 0.14], [3.92, 6.28, 1.76], [1.52, 2.81, 5.95]], "O": [[5.02, 8.56, 0.37], [9.67, 1.12, 6.05], [10.18, 1.49, 9.46], [9.39, 4.23, 8.93], [1.67, 7.15, 7.65], [7.67, 3.32, 0.69], [0.73, 2.52, 7.51], [4.86, 10.35, 3.35], [3.94, 3.29, 8.15], [5.71, 6.48, 1.74], [2.34, 2.6, 2.28], [7.51, 2.02, 7.6], [8.9, 7.02, 3.23], [4.55, 5.7, 9.89], [7.72, 8.67, 1.34], [10.41, 9.46, 0.3], [4.44, 2.34, 3.81], [0.35, 5.18, 3.26], [5.09, 0.74, 6.07], [2.09, 7.37, 10.39], [7.27, 1.81, 4.81], [9.62, 9.96, 3.25], [7.16, 5.41, 8.05], [8.23, 7.32, 6.39], [3.42, 7.83, 2.49], [5.92, 8.58, 6.62], [2.16, 1.24, 5.69], [0.19, 9.57, 6.33], [6.96, 1.55, 2.34], [0.31, 3.97, 0.54], [4.53, 0.55, 0.65], [0.07, 1.23, 2.44], [2.17, 10.07, 3.5], [6.63, 4.1, 3.44], [3.52, 9.64, 5.87], [5.93, 6.75, 4.66], [2.54, 4.25, 5.95], [7.24, 0.37, 10.45], [1.75, 4.9, 9.34], [4.17, 5.11, 3.17], [4.23, 6.1, 7.16], [2.27, 2.41, 10.08], [8.71, 3.97, 5.83], [0.7, 8.05, 2.78], [10.53, 5.6, 5.87], [1.5, 10.24, 8.52], [0.4, 3.02, 4.61], [9.29, 3.52, 3.12], [3.8, 8.74, 8.23], [2.44, 7.45, 5.14], [2.18, 10.17, 0.88], [6.04, 2.93, 9.55], [7.32, 9.21, 4.18], [7.66, 6.1, 0.03], [5.47, 3.56, 6.14], [10.63, 6.49, 0.8], [9.14, 10.12, 8.38], [9.75, 7.0, 8.45], [4.66, 3.26, 0.99], [2.74, 5.2, 1.03], [7.02, 8.35, 9.62], [5.18, 0.22, 8.48]], "Sn": [[1.98, 8.98, 6.98], [3.3, 6.89, 8.84], [0.43, 10.04, 2.04], [5.5, 2.04, 7.67], [6.12, 1.81, 0.54], [3.58, 3.95, 10.1], [3.58, 0.52, 4.61], [4.02, 9.63, 1.69], [10.74, 0.49, 7.7], [0.44, 3.2, 9.43], [7.49, 4.42, 9.79], [0.44, 3.23, 2.42], [9.06, 5.52, 7.23]], "Zn": [[1.26, 9.11, 10.1], [6.74, 0.2, 3.75], [8.31, 1.06, 9.05], [4.34, 7.34, 5.65], [9.53, 8.55, 7.29], [9.36, 6.85, 10.26], [1.58, 5.96, 6.07], [5.72, 9.87, 9.88], [10.23, 0.79, 4.27], [6.78, 7.35, 8.04], [2.65, 1.31, 0.75], [8.57, 9.58, 10.48]]}}, "density": {"method": "The volume that VASP's r²SCAN+rVV10 gave after the learned potential's quench.", "known_error": "It was 4% from the measured density (root mean square) in 45 oxide glasses and dense films.", "g_per_cm3": 4.96}, "thermal_conductivity": {"method": "Calculated by the harmonic theory of Allen and Feldman, in r²SCAN+rVV10 without spin, by our plane-wave PAW DFT code. That relaxed the cell's atoms again at its volume, to 0.003 eV/Å, and found its force constants by perturbation theory, at 500 eV and Γ. They were interpolated to 4×4×4 wavevectors, with the long-ranged forces of the Born charges. A mode's diffusivity sums its couplings to the others by the heat flux, and we gave that sum's delta function a Gaussian's standard deviation of 1.2 meV, which is four spacings of the lower half of the modes. The modes have Bose–Einstein statistics, and the structure is frozen at every temperature. Anharmonicity, the long free paths of sound waves, any electrons' heat and a film's interfaces are left out.", "known_error": "It usually reads low, and it failed its check on films. For about 55 bulk oxide glasses at room temperature, it gave a median 0.8 of the measured value, and 0.65 to 1.1 for eight in ten. About a quarter of those were measured as diffusivities, which we multiplied by our own heat capacities. For 19 oxide and nitride films the median was 0.8 too, but that range was 0.5 to 1.6, and it predicted the changes between one laboratory's films no better than assuming none. In–Zn and In–Ga–Zn oxides read 0.45 to 0.75, and no oxide of Hf or Zr could be checked. Other temperatures are nearly unchecked, and the cold values can be much lower still, as Si₃N₄'s was at 100 K.", "at_300_k_w_per_m_k": 0.827, "along_x_y_and_z_at_300_k_w_per_m_k": [0.804, 0.862, 0.816], "by_temperature_w_per_m_k": {"100 K": 0.42, "150 K": 0.578, "200 K": 0.691, "250 K": 0.77, "300 K": 0.827, "400 K": 0.899, "500 K": 0.94, "600 K": 0.964}}, "dielectric_response": {"method": "Perturbation theory in r²SCAN+rVV10 by our DFT code, on a shifted 2×2×2 mesh, with the ions' part from the harmonic modes at Γ. One soft mode can dominate that part in a cell.", "known_error": "These weren't themselves checked against measurements. In 356 oxide cells both constants were a median 2% above those of a method in VASP, whose static constant erred by about 25% against measured oxides. That one was 1.6 to 1.8 times too high for five of nine films with much La or Zr, and only 0.4 to 0.6 of the four highest measured constants, those of Nb₂O₅, SrTa₂O₆, LaLuO₃ and a bismuth borate.", "electronic_dielectric_constant": 3.51, "static_dielectric_constant": 10.7, "mean_born_charges_e": {"Al": 2.79, "O": -1.94, "Sn": 3.88, "Zn": 2.1}}, "run_times": ["r²SCAN+rVV10 relaxation, perturbation theory with a field and Allen–Feldman sums in our DFT code (103 atoms): 556 s on 16 vCPUs (AMD EPYC)."]}